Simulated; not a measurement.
{"formula": "Zn3SnS2F6", "space_group": "P-3m1", "property": "large polarons", "method": {"name": "r²SCAN, by Fröhlich's model and Feynman's solution of it, from the band masses, the Born charges and the vibrations at Γ", "program": "dft", "known_error": "In our tests on six simple semiconductors and halides, the electrons' coupling lay within 20% of the value that follows from measurements in five (listed by Devreese, arXiv:cond-mat/0004497) and was half of it in CuCl (whose measured phonon we took from memory), and holes, edges of d or f bands and compounds of Pb, Bi or Po weren't tested."}, "notes": ["The values leave out spin–orbit coupling.", "The remaining notes are on the crystal's structure and ground state.", "The gap of a halide in r²SCAN is typically 25 to 35% too narrow, by our tests."], "values": {"electron_frohlich_coupling": null, "electron_polaron_binding_meV": null, "electron_polaron_mass_m_e": null, "hole_frohlich_coupling": null, "hole_polaron_binding_meV": null, "hole_polaron_mass_m_e": null, "mean_longitudinal_polar_phonon_meV": null}, "structure": {"cell": {"a": 6.618, "c": 4.778}, "sites": [["Zn", "3e", 0.5, 0, 0], ["Sn", "1b", 0, 0, 0.5], ["S", "2d", "1/3", "2/3", 0.2345], ["F", "6i", 0.1413, 0.8587, 0.741]], "relaxed_in": "r²SCAN", "starting_structure": "a calculated one from the Alexandria database"}, "ground_state": {"method": "r²SCAN", "program": "dft", "energy_above_hull_meV_per_atom": 75, "magnetic_order": "none"}, "notes_on_the_results": {"notes": ["A vibration at Γ is imaginary, at 75i cm⁻¹, so the crystal would distort. That vibration's kinetic energy is 98% Zn. The model can't be solved with that vibration. ε∞, which doesn't depend on the vibrations, is 3.29."]}, "run_times": {"this_property": ["r²SCAN DFPT Γ-point phonons, permittivity and Born charges with their ground state (12 atoms, 60 k-points, further k-points of its own for the field's response): 19 s on 16 vCPUs (AMD EPYC).", "r²SCAN single point with band energies, 2 runs (12 atoms, 60 k-points): 11 s (bands at 1 k-point) and 12 s (bands at 56 k-points) on 4 vCPUs (Intel Xeon).", "r²SCAN single point with band energies (12 atoms, 60 k-points, bands at 393 k-points): 20 s on 16 vCPUs (Intel Xeon).", "Together these used 12 vCPU-minutes."]}}